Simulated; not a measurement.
{"formula": "Ba3Zn2Al4", "space_group": "P-6m2", "property": "magnetic ground state among collinear orders", "method": {"name": "r²SCAN", "program": "dft", "known_error": "On metals with no moment on V to Ni or in an f shell in our tests, it told rightly whether a magnet has a net moment or is an antiferromagnet in 4 of 7, gave moments to 7 of 18 that have no magnetic order, and made weak magnets' moments several times too large. Its competing phases and elements may have used any of our builds. Put on one zero, their energies agreed within 0.13 meV per atom in nine of ten, but about one magnetic run in fifty ended in another state."}, "notes": ["The moments are spins alone, and a site's is that within a sphere whose radius is about 0.4 of its atom's shortest bond.", "A label such as Al1 counts that element's sites, in the structure's order."], "caution": "Some of these results are doubtful; see the notes after them.", "values": {"magnetic_order": "ferrimagnetic", "kind_of_order_is_decided_in_this_method": false, "net_moment_μB_per_formula_unit": 0.19, "magnetisation_T": 0.008, "site_moments_μB": {"Al1": -0.07, "Al2": 0.06, "Al3": 0.06, "Al4": -0.06, "Al5": 0.05}, "spin_polarisation_at_fermi_level_percent": -15, "list_of_orders": [{"order": "weak moments", "energy_meV_per_magnetic_atom": 0}, {"order": "no moments", "energy_meV_per_magnetic_atom": 2.9}]}, "structure": {"cell": {"a": 4.527, "c": 31.068}, "sites": [["Ba", "2g", 0, 0, 0.0813], ["Ba", "2g", 0, 0, 0.2506], ["Ba", "2g", 0, 0, 0.4148], ["Zn", "1c", "1/3", "2/3", 0], ["Zn", "1e", "2/3", "1/3", 0], ["Zn", "2h", "1/3", "2/3", 0.3326], ["Al", "1d", "1/3", "2/3", 0.5], ["Al", "1f", "2/3", "1/3", 0.5], ["Al", "2h", "1/3", "2/3", 0.1652], ["Al", "2i", "2/3", "1/3", 0.1655], ["Al", "2i", "2/3", "1/3", 0.3327]], "relaxed_in": "r²SCAN", "starting_structure": "a calculated one from the Alexandria database"}, "ground_state": {"method": "r²SCAN", "program": "dft", "energy_above_hull_meV_per_atom": 60}, "notes_on_the_results": {"notes": ["Another order lies about as low in the rougher runs, and the net moment is small, so the kind of order isn't decided.", "By their coarse meshes of k-points, the list's energies can be several meV off.", "The polarisation is averaged over about 0.1 eV, and is negative since it favours the minority spin.", "Spins are opposed in all of the Al1–Al2 pairs at 2.61 Å and in all of the Al3–Al4 pairs at 2.61 Å. DFT often gives a metal weak moments that the real one lacks, so this one's may not be real.", "This is the lowest state found from two collinear starts. The list's distances and energies, per Al, are from rougher runs with fewer k-points, on the structure relaxed from parallel spins. With the two compared states relaxed and with the full k-points, the best other state whose large spins aren't parallel, which has no moments, lies 5.1 meV per Al higher."]}}